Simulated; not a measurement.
{"formula": "BaNiPdO4", "space_group": "Imma", "property": "refractive index and optical absorption", "method": {"name": "r²SCAN+U by independent particles, moved to HSE06's gap, without excitons, local fields, phonons or spin–orbit coupling", "program": "dft", "known_error": "We have no test on magnets, and in our tests on 54 other crystals with direct gaps over 1.2 eV, it missed the refractive index measured below the gap by 3% on average."}, "notes": ["In a magnet one shift for all transitions is crude, and those within an ion's own shell, which colour many such crystals, are missing.", "The onsets share the error of HSE06's gap. In our tests on 44 magnetic insulators of 3d metals, HSE06 missed the measured gap, mostly an edge of absorption, by 0.7 eV on average, and was usually too wide.", "Coordinates of k are in the reciprocal axes of the conventional cell.", "The remaining notes are on the crystal's structure and ground state.", "In our tests on oxides of divalent Mn or Ni, the gap in r²SCAN with a U was mostly too narrow, by up to 1.8 eV.", "r²SCAN+U can choose the wrong magnetic order, or give one to a crystal that really has none."], "caution": "The crystal's structure or ground state is in some doubt; see the notes after the results.", "values": {"refractive_index_at_long_wavelengths": 2.4, "electronic_permittivity": 5.77, "refractive_index_at_589_nm": 2.61, "refractive_index_at_589_nm_by_polarisation": {"along a": 2.44, "along b": 2.66, "along c": 2.72}, "birefringence_at_long_wavelengths": 0.226, "birefringence_at_589_nm": 0.283, "abbe_number": null, "onset_of_direct_absorption_at_1_per_μm_eV": 2.37, "onset_above_band_gap_eV": 0.43, "onset_of_direct_absorption_at_10_per_μm_eV": 3.01, "direct_absorption_at_589_nm_per_μm": 0, "efficiency_of_an_ideal_solar_cell_0.5_μm_thick_by_direct_absorption_percent": 11.5}, "structure": {"cell": {"a": 6.267, "b": 6.24, "c": 9.9}, "sites": [["Ba", "4e", 0, 0.25, 0.6343], ["Ni", "4c", 0.25, 0.25, 0.25], ["Pd", "4a", 0, 0, 0], ["O", "8h", 0, 0.0336, 0.2052], ["O", "8i", 0.2035, 0.25, 0.0264]], "relaxed_in": "r²SCAN+U (U = 2.4 eV on Ni)", "starting_structure": "a calculated one from the Alexandria database"}, "ground_state": {"method": "r²SCAN+U", "program": "dft", "energy_above_hull_meV_per_atom": 206, "magnetic_order": "ferromagnetic", "kind_of_order_is_decided_in_this_method": false}, "notes_on_the_results": {"notes": ["Every transition is moved up by 1.10 eV, which makes the least direct gap 2.31 eV, as in HSE06. The band gap in HSE06 is 1.94 eV, and without phonons nothing is absorbed between the two.", "The transition across r²SCAN+U's least direct gap, at a point near k = (0, 0.27, 0), is forbidden or nearly so: its Kane energy 2|p|²/m is under 0.01 eV. The first transition at that point whose mean Kane energy is 1 eV or more lies 2.52 eV higher.", "Some polarisation reaches 1 per μm at 2.35 eV, and at 2.44 eV all of them do, a spread of 0.08 eV. By axis, it is first reached at 2.35 eV along a, 2.44 eV along b and 2.38 eV along c.", "Up to 9 eV, the mean ε₂, smoothed by 0.1 eV, has a peak of 8.3 at 4.7 eV.", "The mean index rises by 0.2068 from 656 to 486 nm, for an Abbe number of 7.8, which doesn't count, since the crystal absorbs at or near those wavelengths.", "Sunlight (AM1.5G) offers 16.0 mA/cm² above the band gap of 1.94 eV, of which a film 500 nm thick on a mirror, with no reflection at its front, absorbs 7.7 by direct transitions. With only the radiative loss of a perfect absorber with that gap, a film's efficiency would be 11.5%. With so indirect a gap a real film also absorbs with a phonon's help, as silicon does, and could be far more efficient.", "The remaining notes are on the crystal's structure and ground state.", "The magnetic order is undecided, since the lowest states are too close to rank with confidence.", "The gap depends on the order: in r²SCAN+U and on the same k-points, another state, with opposed spins and no net moment, has a gap that is 0.21 eV wider."]}, "run_times": {"this_property": ["HSE06 single point with band energies (14 atoms, 48 k-points, bands at 6 k-points, spin-polarised): 28 s on 16 vCPUs (AMD EPYC).", "r²SCAN+U single point with independent-particle optics (14 atoms, 200 k-points, 100-point k-mesh for the optics, 145 bands, k·p interpolation between the k-points, spin-polarised): 48 s on 16 vCPUs (AMD EPYC).", "r²SCAN+U single point with independent-particle optics (14 atoms, 200 k-points, 1 k-point for the optics, 49 empty bands, spin-polarised): 35 s on 16 vCPUs (AMD EPYC).", "Together these used 30 vCPU-minutes."]}}